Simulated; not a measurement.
{"formula": "Mn3Pd2Au6", "space_group": "C2/m", "property": "plasma frequency and Fermi velocity", "method": {"name": "r²SCAN", "program": "The DFT code and BoltzTraP2 26.3.1", "known_error": "In our tests on 28 metals, its plasma frequencies missed the measured ones by 13% in the median and were mostly too high, most of all in the magnets Fe and FeSn, at 1.7 and 2.6 times the measured."}, "notes": ["BoltzTraP2 interpolated the bands from 4831 irreducible k-points. The sums over the Fermi surface are at 300 K, without spin–orbit coupling. The plasma frequency is Drude's, unscreened. All electrons are taken to have one mean free path λ, which isn't calculated. Correlations that make electrons heavier are left out.", "These are the figures of the magnetic order that is given, and can change much with that order.", "The remaining notes are on the crystal's structure and ground state.", "r²SCAN can give a metal moments that are too large, or that the real one lacks, and can choose the wrong order."], "structure": {"cell": {"a": 12.208, "b": 4.753, "c": 7.32, "beta": 116.9}, "sites": [["Mn", "2a", 0, 0, 0], ["Mn", "4i", 0.3295, 0, 0.6756], ["Pd", "4i", 0.1728, 0, 0.8485], ["Au", "4i", 0.0812, 0, 0.4174], ["Au", "4i", 0.2627, 0, 0.2743], ["Au", "4i", 0.4278, 0, 0.1065]], "relaxed_in": "r²SCAN", "starting_structure": "a calculated one from the Alexandria database"}, "values": {"plasma_frequency_eV": 5.06, "rms_fermi_velocity_1e5_m_per_s": 7.74, "resistivity_times_mean_free_path_1e-16_ohm_m2": 16.0, "lowest_plasma_frequency_eV": 4.76, "highest_plasma_frequency_eV": 5.47, "resistivity_times_mean_free_path_along_best_axis_1e-16_ohm_m2": 15.0, "resistivity_times_mean_free_path_along_worst_axis_1e-16_ohm_m2": 17.3, "spin_polarisation_of_current_percent": 48}, "ground_state": {"method": "r²SCAN", "program": "dft", "energy_above_hull_meV_per_atom": 82, "magnetic_order": "ferromagnetic"}, "notes_on_the_results": {"notes": ["The plasma frequency is 5.47 eV at 10° from [10−1], 4.92 along b and 4.76 at 21° from [101], with a root mean square of 5.06.", "The resistivity times λ is 15.0 × 10⁻¹⁶ Ω m² at 17° from [10−1], 16.0 along b and 17.3 at 13° from [101], with a harmonic mean of 16.0.", "The mean plasma frequency is 4.35 eV for the majority spin and 2.59 eV for the minority spin, which add in squares. In these sums the two spins have 0.14 and 0.14 states per eV and atom, with root-mean-square velocities of 9.34 and 5.63 × 10⁵ m/s. With one relaxation time, the current's spin polarisation is 48%, in favour of the majority spin.", "The remaining notes are on the crystal's structure and ground state.", "The crystal's relaxation began in space group P-1 with 11 atoms in the primitive cell, and ended within 0.03 Å of the higher symmetry of space group C2/m."]}, "run_times": {"this_property": ["r²SCAN single point with band energies, 26 runs (11 atoms, 560 k-points, spin-polarised): from 52 s (bands at 322 k-points) to 2.8 min (bands at 330 k-points) on 16 vCPUs, summing to 51 min.", "BoltzTraP2, band interpolation and Boltzmann transport, 3 runs (11 atoms): from 20 s (11 bands, 211 irreducible k-points) to 39 s (12 bands, 1,651 irreducible k-points) on 4 vCPUs (AMD EPYC), summing to 79 s.", "BoltzTraP2, band interpolation and Boltzmann transport (11 atoms, 12 bands, 4,831 irreducible k-points): 59 s on 32 vCPUs (AMD EPYC).", "Together these used 14 vCPU-hours."]}}